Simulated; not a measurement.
{"formula": "KHgPuS3", "space_group": "Cmcm", "property": "magnetic ground state among collinear orders", "method": {"name": "r²SCAN+rVV10", "program": "dft", "known_error": "On compounds of Ce, Yb and the actinides in our tests, it told rightly whether a magnet has a net moment or is an antiferromagnet in 29 of 41, and gave moments to 30 of 43 that have no magnetic order."}, "notes": ["The moments are spins alone, and a site's is that within a sphere whose radius is about 0.4 of its atom's shortest bond.", "A label such as S1 counts that element's sites, in the structure's order.", "The values with spin–orbit coupling rest on a further run, with no atom moved and the spins started along c. All the others leave it out. A small change in an actinide's spin doesn't show that the coupling matters little.", "A partly filled 5f shell has several states in r²SCAN, and a calculation can end in one that is up to 0.1 eV per atom above the lowest, with another gap and another ranking of the magnetic orders.", "The moments on plutonium are the spins alone, without the orbital moment, which opposes the spin and is usually as large or larger. The real moments on plutonium, and their order, may be quite different, or they may vanish. With five 5f electrons plutonium's real moment is about 1 μB at most, and with six it is zero, so a larger spin here doesn't mean a larger real moment.", "r²SCAN puts the filled 5f levels of plutonium too high and the empty ones too low, so the real gap may be much wider than r²SCAN's."], "caution": "Some of these results are doubtful; see the notes after them.", "structure": {"cell": {"a": 4.163, "b": 13.979, "c": 10.799}, "sites": [["K", "4c", 0, 0.2608, 0.25], ["Hg", "4c", 0, 0.551, 0.25], ["Pu", "4a", 0, 0, 0], ["S", "4c", 0, 0.9324, 0.25], ["S", "8f", 0, 0.3685, 0.5472]], "relaxed_in": "r²SCAN+rVV10", "starting_structure": "a calculated one from the Alexandria database"}, "values": {"magnetic_order": "ferromagnetic", "kind_of_order_is_decided_in_this_method": false, "net_moment_μB_per_formula_unit": 5.0, "magnetisation_T": 0.37, "site_moments_μB": {"Pu": 4.77, "S1": -0.03, "S2": -0.05}, "with_spin_orbit": {"sizes_of_spin_moments_μB": {"Pu": 4.6}, "net_spin_moment_μB_per_formula_unit": 4.86}, "without_it_on_the_same_k_points": {"sizes_of_spin_moments_μB": {"Pu": 4.77}, "net_spin_moment_μB_per_formula_unit": 5.0}, "list_of_orders": [{"order": "parallel spins", "energy_meV_per_magnetic_atom": 0}, {"order": "spins opposed in none of the Pu–Pu pairs at 4.16 Å, none at 5.40 Å and all at 7.29 Å", "energy_meV_per_magnetic_atom": 0.2}, {"order": "spins opposed in none of the Pu–Pu pairs at 4.16 Å, half at 5.40 Å and none at 7.29 Å", "energy_meV_per_magnetic_atom": 3.7}, {"order": "spins opposed in none of the Pu–Pu pairs at 4.16 Å, half at 5.40 Å and all at 7.29 Å", "energy_meV_per_magnetic_atom": 3.8}, {"order": "spins opposed in none of the Pu–Pu pairs at 4.16 Å, all at 5.40 Å and none at 7.29 Å", "energy_meV_per_magnetic_atom": 7.0}]}, "ground_state": {"method": "r²SCAN+rVV10", "program": "dft", "energy_above_hull_meV_per_atom": 39}, "notes_on_the_results": {"notes": ["By their coarse meshes of k-points, the list's energies can be several meV off.", "The magnetic order is undecided, since the lowest states are too close to rank with confidence. One of them has opposed spins and no net moment, and the values are for another. The pairs that S bridges at over 140° are Pu–S–Pu at 5.40 Å (141°).", "This is the lowest state found from nine collinear starts. The list's distances and energies, per Pu, are from rougher runs with fewer k-points, on the structure relaxed from parallel spins. With the full k-points, and relaxed only where that promised a gain, the best other state lies 0.2 meV per Pu higher. In the rougher runs, an opposed order at +3.8 meV per Pu has a gap in r²SCAN+rVV10 that is 0.16 eV wider than parallel spins'. The list leaves out further states, from +7.0 up."]}}